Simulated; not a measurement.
{"formula": "Cd3BeS4", "space_group": "I-42m", "property": "point defect", "of": {"defect": "Li on Be's site"}, "method": {"name": "HSE06 supercell at one k-point, with the atoms held where r²SCAN left them after a search in PBEsol, and corrected for its size", "program": "VASP 6.6.1, with our DFT code for the band gap and the permittivities, and pydefect 0.10.1 for the correction"}, "notes": ["Charges from +3 to −1 were calculated, in a supercell of 48 atoms whose images lie 10.5 Å apart. There, at one mean-value k-point, away from Γ, VASP relaxed 16 defect structures with PBEsol, and then, with r²SCAN, the best at each charge that the defect held. A relaxation stops, often at its first step in the second functional, once it is predicted to gain under 4 meV more in the first or 8 meV in the second, and that gain is counted. One that runs out of steps may have up to 50 meV left. The size correction (after Kumagai and Oba) uses a static permittivity of 8.9 to 9.2 by axis.", "This Li has no valence electron left to give once the defect's charge is −1, so at +1 the further holes are on the host's atoms. Only the nearest neighbours are listed, so longer bonds may be left out.", "The remaining notes are on the crystal's structure and ground state.", "The gap in r²SCAN is typically 20 to 30% too narrow, by our tests."], "caution": "Some of these results are doubtful; see the notes after them.", "values": {"host_band_gap_eV": 2.71, "stable_charges": [1, -1], "further_charges_may_be_stable": true, "transition_levels": [{"charges": "+1/-1", "above_valence_band_eV": 0.43, "below_conduction_band_eV": 2.28}]}, "structure": {"cell": {"a": 5.634, "c": 11.119}, "sites": [["Cd", "2a", 0, 0, 0], ["Cd", "4d", 0, 0.5, 0.25], ["Be", "2b", 0, 0, 0.5], ["S", "8i", 0.2186, 0.2186, 0.3887]], "relaxed_in": "r²SCAN", "starting_structure": "a calculated one from the Alexandria database"}, "ground_state": {"method": "r²SCAN", "program": "our DFT code", "energy_above_hull_meV_per_atom": 32, "magnetic_order": "none"}, "notes_on_the_results": {"notes": ["VASP then ran HSE06 on four of the defect's structures and on the perfect cell, with the atoms held. Those are the states that were stable in r²SCAN or might become so, and the hybrid hasn't tested any other charge. The valence-band top is the perfect cell's highest level, moved by r²SCAN's step from its k-point to the true top, and the gap of 2.7 eV is HSE06's by our DFT code.", "As the Fermi level rises through the gap, the defect's charge goes from +1 to −1. (+1/−1) lies 0.43 eV above the valence-band top and 2.28 eV below the conduction-band bottom. It takes more than one electron at once, but there the charge 0 lies 0.09 eV higher, so near that a negative U isn't shown.", "Counting from the valence-band top, the study from r²SCAN's energies, in the same gap, has (+1/−1) at 0.33 eV.", "At a charge of −1, it has 4 S at 2.35 Å, where Be had 4 S at 2.14 Å. At a charge of +1, it has 4 S at 2.23 to 2.35 Å, where Be had 4 S at 2.14 Å, and lies 0.5 Å off the site, and 2 S atoms have moved 0.7 to 0.8 Å off their sites, and two S have formed a bond of 2.11 Å.", "HSE06 often makes so wide a gap too narrow, by a few tenths of an eV or, in the widest, by over 2 eV, so levels may lie further from one edge or both than is given, and one just inside the true gap may be missed."], "on_the_method": {"known_error": "Only two deep acceptors' levels were checked, which were 0.06 and 0.13 eV deeper than measured."}}, "run_times": {"this_property": ["Our DFT code, r²SCAN single point (8 atoms, 75 k-points): 5 s on 4 vCPUs (AMD EPYC 9R45).", "Our DFT code, HSE06 single point with band energies (8 atoms, 75 k-points, bands at 2 k-points): 43 s on 16 vCPUs (Intel Xeon).", "Our DFT code, r²SCAN single point with band energies (8 atoms, 5×5×5 k-mesh, bands at 4 k-points): 8 s on 4 vCPUs (Intel Xeon Platinum 8175M).", "Our DFT code, r²SCAN DFPT Γ-point phonons, permittivity and Born charges with their ground state (8 atoms, 5×5×5 k-mesh, further k-points of its own for the field's response): 28 s on 16 vCPUs (AMD EPYC).", "pydefect, finite-size charge corrections, 22 runs: 2 to 3 s each on 4 vCPUs, summing to 55 s.", "Its runs, timed or not, include those on the perfect crystal, and the semilocal search for the defect's structures."]}}